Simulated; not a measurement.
{"formula": "FeNi5Pt6", "space_group": "Cmmm", "property": "relaxed structure and formation energy", "method": {"name": "r²SCAN", "program": "our DFT code", "known_error": "On magnetic metals in our tests, it missed measured formation enthalpies by 0.08 eV per atom and volumes by 2% on average. Its competing phases and elements may have used any of our builds. Put on one zero, their energies agreed within 0.13 meV per atom in nine of ten, but about one magnetic run in fifty ended in another state."}, "notes": ["A learned potential took the relaxation's first steps, and DFT finished it. No distortion of lower symmetry was looked for, except any that an order of spins or orbitals brings, so the crystal may be unstable against one.", "The values with spin–orbit coupling rest on a further run, with no atom moved and the spins started along c. All the others leave it out. In our tests on six compounds, our DFT code and VASP differed by 0.01 eV per atom on average in the coupling's effect on the formation energy.", "The hull is built from a list of measured and predicted phases of these elements, in the same method. Most of those were relaxed by a learned potential and then loosely by DFT, which in a few left the potential's cell as it was.", "In our tests the cohesive energies of 22 transition metals missed by 0.4 eV per atom on average, and a compound carries its elements' errors in proportion.", "The states at the Fermi level are averaged over about 0.1 eV.", "A label such as Ni1 counts that element's sites, in the structure's order.", "The formation energy is relative to ferromagnetic bcc Fe, ferromagnetic fcc Ni and fcc Pt.", "Our list of phases has no other structure of this formula, so none was compared.", "r²SCAN puts the magnetic metals Cr, Fe and Co too low in energy beside many of their compounds, so one that has been made can seem unstable, most of all where that element is among its competing phases. In our tests, the formation energies of CoSb, Co₂P, Zr₂Co, HfCo₂, FeGe, FeSi and Cr₃Si lay about 0.1 to 0.2 eV per atom above measured ones, but those of Pt's alloys with Cr or Fe (CrPt₃, FePt, FePt₃ and Fe₃Pt) lay about as far below.", "r²SCAN can give a metal moments that are too large, or that the real one lacks, and can choose the wrong order."], "structure": {"cell": {"a": 3.832, "b": 11.5, "c": 7.216}, "sites": [["Fe", "2a", 0, 0, 0], ["Ni", "2d", 0, 0, 0.5], ["Ni", "4i", 0, 0.3338, 0], ["Ni", "4j", 0, 0.3368, 0.5], ["Pt", "4l", 0, 0.5, 0.2477], ["Pt", "8n", 0, 0.1674, 0.2503]], "relaxed_in": "r²SCAN", "before_relaxation": {"source": "a calculated one from the Open Quantum Materials Database", "space_group": "Cmmm", "cell": {"a": 3.843, "b": 11.514, "c": 7.316}, "sites": [["Fe", "2a", 0, 0, 0], ["Ni", "2d", 0, 0, 0.5], ["Ni", "4i", 0, 0.3351, 0], ["Ni", "4j", 0, 0.3359, 0.5], ["Pt", "4l", 0, 0.5, 0.2487], ["Pt", "8n", 0, 0.1671, 0.2498]]}}, "values": {"formation_energy_eV_per_atom": -0.191, "energy_above_hull_meV_per_atom": 0, "cohesive_energy_eV_per_atom": 5.36, "band_gap_eV": 0.0, "states_at_fermi_level_per_eV_per_atom": 0.83, "unenhanced_sommerfeld_coefficient_mJ_per_K2_per_mol_of_atoms": 1.95, "density_g_per_cm3": 15.87, "volume_Å3_per_atom": 13.25, "magnetic_order": "ferromagnetic", "kind_of_order_is_decided_in_this_method": true, "net_moment_μB_per_formula_unit": 10.19, "formation_energy_with_spin_orbit_eV_per_atom": -0.181, "band_gap_with_spin_orbit_eV": 0.0, "states_at_fermi_level_with_spin_orbit_per_eV_per_atom": 0.87, "dimensions_of_bonding": 3, "is_polar": false, "nearest_neighbours_Å": {"Ni–Pt": 2.61, "Fe–Pt": 2.62}, "neighbours": {"Fe": "8 Pt (4 at 2.62 and 4 at 2.64 Å) and 4 Ni at 2.71 Å [cuboctahedron]", "Ni1": "8 Pt at 2.64 Å and 4 Ni at 2.68 Å [cuboctahedron]", "Ni2": "8 Pt (2 at 2.62 and 6 at 2.63 Å), 2 Fe at 2.71 Å and 2 Ni at 2.72 Å [cuboctahedron]", "Ni3": "8 Pt (2 at 2.61, 4 at 2.63 and 2 at 2.65 Å) and 4 Ni (2 at 2.68 and 2 at 2.77 Å) [cuboctahedron]", "Pt1": "6 Ni (2 at 2.61, 2 at 2.62 and 2 at 2.64 Å), 2 Fe at 2.62 Å and 4 Pt at 2.72 Å [cuboctahedron]", "Pt2": "7 Ni (5 at 2.63, 1 at 2.64 and 1 at 2.65 Å), 1 Fe at 2.64 Å and 4 Pt (2 at 2.70 and 2 at 2.72 Å) [cuboctahedron]"}, "shortest_distances_of_other_pairs_Å": {"Fe–Fe": 3.83}, "lowest_mixture_of_other_formulas": [{"formula": "FeNi3Pt4", "space_group": "I4/mmm", "share_of_atoms": 0.667, "formation_energy_eV_per_atom": -0.219, "structure_is_from": "Alexandria"}, {"formula": "NiPt", "space_group": "P4/mmm", "share_of_atoms": 0.333, "formation_energy_eV_per_atom": -0.132, "structure_is_from": "the Materials Project"}], "energy_above_that_mixture_meV_per_atom": -1}, "notes_on_the_results": {"notes": ["The relaxed crystal is itself among the listed phases, one from OQMD."]}, "run_times": {"relaxation_and_ground_state": ["The learned potential PET-OMat, first guess at the structure, which DFT may not use (12 atoms): 11 s on 4 vCPUs (AMD EPYC).", "Our DFT code, r²SCAN single point, 6 runs (12 atoms): from 15 s (216 k-points, light settings) to 30 s (240 k-points, spin-polarised, light settings) on 4 vCPUs (AMD EPYC), summing to 2.4 min.", "Our DFT code, r²SCAN single point, 11 runs (spin-polarised): from 12 s (12 atoms, 300 k-points, light settings) to 3.2 min (48 atoms, 150 k-points) on 16 vCPUs (AMD EPYC), summing to 9.5 min.", "Our DFT code, r²SCAN relaxation, 4 runs (spin-polarised): from 27 s (12 atoms, 240 k-points, 6 steps) to 2.9 min (48 atoms, 80 k-points, 5 steps) on 16 vCPUs (AMD EPYC), summing to 5.1 min.", "Our DFT code, r²SCAN single point with band energies (12 atoms, 540 k-points, bands at 244 k-points, spin-polarised): 50 s on 16 vCPUs (AMD EPYC).", "Our DFT code, r²SCAN single point with density of states (12 atoms, 108 k-points, 864-point k-mesh for the density of states, spin-polarised): 18 s on 16 vCPUs (AMD EPYC).", "Our DFT code, r²SCAN+SOC single point with density of states (12 atoms, 108 k-points, 864-point k-mesh for the density of states): 59 s on 16 vCPUs (AMD EPYC).", "Together these used 4.6 vCPU-hours."]}}